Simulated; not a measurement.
{"material": "amorphous Al₅₅Zr₂₉Si₁₆ oxynitride with 22% N", "family": "amorphous high-κ oxides", "design": {"base": "Al", "second": "Si", "second_percent": 16, "third": "Zr", "third_percent": 29, "fourth": null, "fourth_percent": 0, "nitrogen": 22}, "nominal_atomic_percent": {"Al": 21.53, "N": 13.39, "O": 47.46, "Si": 6.26, "Zr": 11.35}, "method": "One cell of this glass, which learned potentials quenched from the melt and DFT then relaxed. One cell's values scatter about the glass's. Springs kept the hot anions from pairing. So fast a quench leaves more disorder than a real glass has, and the composition may really crystallise or unmix. VASP then calculated the cells in r²SCAN+rVV10 at one k-point, without spin. A cell counts as relaxed if no force is over 0.15 eV/Å. A learned potential proposes how the ions follow a strain or a field, and directions in which it slides are pinned. That can leave one cell's modulus a fifth too high. The moduli are Voigt's averages, an upper bound. Neighbours are counted within 1.32 times the cation's usual distance to its three nearest anions, and their means are over the cations. The mean bond length averages each kind of bond's median. The formation energy is from the elements' crystals and molecules, whose runs had their own cutoff and k-meshes, with no correction. The electrons' responses are plain r²SCAN's. The spectrum is of independent electrons on a finer mesh, with the empty bands raised by HSE06's shift. Tauc's line is fitted where α is 30,000 to 200,000 per cm, and no gap is given where it ends well below the cells' lowest transitions. The index is at 633 nm, from ε∞ in a finite field, with that spectrum's dispersion.", "check_against_measurements": {"summary": "Against measurements on dense films and bulk glasses of oxides and oxynitrides, this method's mean error, and its root-mean-square error in a change, were: density 1% low and 5% (45 cases); Young's modulus 18% low and 21% (29 cases); index 1% high and 3% (34 cases); dielectric constant κ 3% low and 37% (76 cases); Tauc gap 13% low and 23% (31 cases, and 1 with no value). Over amorphous materials of all sorts, they were 1% high and 2% for 50 bond lengths, and 1% high and 13% for 53 coordination numbers. No formation energy or thermal conductivity was compared.", "properties": {"density": {"bar": "met", "least_change_taken_as_resolved": "12%"}, "Young's modulus": {"bar": "missed, with an error in a change of 21% (23% among films), against a bar of 11% and 64% for predicting no change", "least_change_taken_as_resolved": "26%"}, "refractive index": {"bar": "missed, with an error in a change of 4.1% among films, against a bar of 3.5% and 19% for predicting no change", "least_change_taken_as_resolved": "7%"}, "dielectric constant κ": {"bar": "missed, with an error in a change of 37% (45% among films), against a bar of 15% and 90% for predicting no change", "least_change_taken_as_resolved": "57%"}, "Tauc gap": {"bar": "missed, with an error in a change of 23%, against a bar of 9% and 39% for predicting no change", "least_change_taken_as_resolved": "26%"}, "mean bond length": {"bar": "missed, with an error in a change of 2.7% among films, against a bar of 2% and 22% for predicting no change", "least_change_taken_as_resolved": "4%"}, "mean coordination number": {"bar": "missed, with an error in a change of 13% (15% among films), against a bar of 10% and 69% for predicting no change", "least_change_taken_as_resolved": "17%"}}}, "atoms_in_the_cell": {"Al": 21, "N": 13, "O": 46, "Si": 6, "Zr": 11}, "density_g_per_cm3": 3.91, "youngs_modulus_gpa": 135.893, "mean_coordination": 4.947, "mean_bond_length_angstrom": 1.924, "formation_energy_ev_per_atom": -2.833, "bulk_modulus_gpa": 99.977, "shear_modulus_gpa": 53.356, "failures": [], "structure_from_the_learned_potential": {"cubic_cell_side_angstrom": 10.43, "positions_angstrom": {"Al": [[0.39, 3.211, 8.721], [4.88, 8.048, 5.705], [3.276, 2.508, 4.402], [2.821, 2.035, 9.583], [0.508, 1.812, 1.269], [6.929, 9.242, 1.715], [5.058, 7.381, 9.987], [3.422, 2.873, 7.079], [8.067, 7.548, 10.197], [2.045, 6.297, 1.269], [3.178, 8.859, 7.725], [10.015, 4.188, 6.438], [5.362, 0.567, 6.594], [10.043, 5.62, 9.576], [2.845, 4.931, 9.715], [8.73, 0.284, 10.352], [4.861, 4.998, 5.163], [7.582, 5.205, 1.815], [8.554, 1.343, 3.072], [9.194, 5.799, 4.386], [8.345, 2.862, 0.199]], "N": [[6.115, 9.079, 3.422], [3.528, 9.575, 2.272], [2.265, 1.038, 4.018], [9.111, 1.561, 1.287], [8.493, 9.053, 0.739], [9.789, 2.129, 4.174], [1.684, 9.315, 6.456], [6.121, 0.398, 1.155], [10.117, 2.445, 7.163], [8.929, 7.395, 3.642], [0.371, 4.688, 4.654], [4.811, 2.014, 5.526], [4.375, 5.78, 9.276]], "O": [[1.972, 6.226, 2.972], [2.39, 3.571, 8.648], [1.153, 9.012, 3.775], [6.018, 7.91, 0.98], [9.555, 3.913, 9.904], [4.99, 6.61, 4.561], [9.16, 7.893, 6.394], [6.899, 1.732, 3.668], [1.731, 6.762, 5.409], [8.638, 5.279, 6.0], [2.154, 2.642, 5.927], [7.043, 3.727, 0.964], [3.517, 8.462, 4.556], [5.848, 5.629, 2.119], [6.997, 0.137, 5.872], [3.539, 7.303, 0.879], [6.647, 7.945, 6.087], [8.604, 6.133, 0.682], [6.222, 0.68, 8.131], [7.993, 1.667, 9.408], [1.765, 8.627, 8.895], [7.4, 2.675, 6.248], [8.785, 10.044, 3.306], [3.943, 4.563, 6.76], [0.754, 3.321, 2.176], [6.105, 4.093, 4.415], [3.208, 4.459, 4.376], [9.494, 10.19, 8.805], [9.544, 10.343, 6.166], [1.01, 7.852, 1.166], [0.158, 4.928, 7.94], [4.282, 2.499, 2.802], [3.137, 0.53, 10.413], [4.302, 8.95, 9.356], [1.292, 5.709, 10.176], [4.484, 2.63, 10.26], [6.033, 5.586, 6.931], [1.063, 2.069, 10.025], [3.657, 1.438, 8.077], [1.071, 0.096, 1.696], [4.467, 9.538, 6.652], [8.825, 4.564, 3.048], [3.949, 7.219, 7.084], [3.147, 4.704, 1.035], [9.316, 7.149, 8.88], [6.726, 7.319, 9.046]], "Si": [[10.207, 3.57, 3.434], [1.879, 5.484, 4.376], [6.377, 2.616, 4.992], [1.995, 8.365, 5.103], [4.591, 5.801, 7.651], [2.116, 10.215, 2.986]], "Zr": [[5.083, 0.493, 2.895], [7.703, 6.718, 7.253], [8.043, 9.052, 4.991], [0.687, 1.204, 5.543], [5.152, 0.631, 9.795], [9.902, 8.526, 2.337], [4.908, 3.838, 1.457], [4.726, 7.637, 2.765], [2.515, 9.087, 0.353], [8.271, 1.22, 7.324], [0.005, 8.857, 7.676]]}}, "structure_relaxed_by_dft": {"cubic_cell_side_angstrom": 10.41, "positions_angstrom": {"Al": [[0.387, 3.213, 8.71], [4.87, 8.043, 5.695], [3.268, 2.509, 4.392], [2.813, 2.026, 9.553], [0.515, 1.806, 1.268], [6.921, 9.234, 1.712], [5.05, 7.357, 9.971], [3.412, 2.876, 7.055], [8.036, 7.536, 10.172], [2.045, 6.273, 1.275], [3.171, 8.842, 7.713], [9.997, 4.17, 6.424], [5.328, 0.592, 6.616], [10.023, 5.621, 9.563], [2.845, 4.911, 9.702], [8.729, 0.292, 10.328], [4.884, 4.997, 5.169], [7.569, 5.215, 1.821], [8.539, 1.335, 3.067], [9.173, 5.78, 4.374], [8.33, 2.868, 0.206]], "N": [[6.114, 9.057, 3.424], [3.524, 9.551, 2.256], [2.257, 1.035, 4.01], [9.098, 1.564, 1.292], [8.478, 9.046, 0.727], [9.772, 2.12, 4.172], [1.679, 9.311, 6.439], [6.098, 0.406, 1.175], [10.105, 2.428, 7.153], [8.869, 7.367, 3.613], [0.374, 4.676, 4.646], [4.805, 2.033, 5.524], [4.389, 5.747, 9.267]], "O": [[1.962, 6.223, 2.977], [2.386, 3.559, 8.628], [1.149, 8.992, 3.761], [6.026, 7.901, 0.965], [9.534, 3.913, 9.885], [4.966, 6.604, 4.55], [9.136, 7.869, 6.363], [6.895, 1.726, 3.666], [1.731, 6.755, 5.411], [8.619, 5.255, 5.981], [2.142, 2.642, 5.906], [7.028, 3.733, 0.968], [3.511, 8.457, 4.548], [5.83, 5.633, 2.115], [6.961, 0.155, 5.87], [3.538, 7.282, 0.878], [6.626, 7.93, 6.073], [8.595, 6.125, 0.672], [6.219, 0.667, 8.138], [7.993, 1.679, 9.391], [1.751, 8.588, 8.867], [7.394, 2.687, 6.247], [8.775, 10.019, 3.298], [3.916, 4.563, 6.749], [0.778, 3.309, 2.176], [6.109, 4.089, 4.383], [3.213, 4.452, 4.369], [9.47, 10.17, 8.784], [9.522, 10.314, 6.154], [1.006, 7.825, 1.163], [0.157, 4.923, 7.922], [4.272, 2.485, 2.806], [3.117, 0.517, 10.363], [4.29, 8.922, 9.34], [1.293, 5.692, 10.16], [4.462, 2.622, 10.252], [6.006, 5.569, 6.87], [1.057, 2.065, 10.003], [3.672, 1.439, 8.043], [1.075, 0.093, 1.68], [4.453, 9.531, 6.64], [8.821, 4.548, 3.029], [3.945, 7.214, 7.08], [3.141, 4.698, 1.045], [9.295, 7.143, 8.857], [6.704, 7.286, 9.011]], "Si": [[10.198, 3.556, 3.427], [1.883, 5.472, 4.381], [6.375, 2.617, 4.984], [1.99, 8.358, 5.092], [4.579, 5.791, 7.642], [2.115, 10.191, 2.973]], "Zr": [[5.064, 0.478, 2.917], [7.688, 6.691, 7.225], [8.007, 9.05, 4.982], [0.687, 1.191, 5.528], [5.141, 0.628, 9.795], [9.871, 8.496, 2.325], [4.905, 3.833, 1.47], [4.724, 7.613, 2.757], [2.502, 9.054, 0.341], [8.251, 1.213, 7.314], [10.403, 8.834, 7.653]]}}, "run_times": ["melt and quench on the learned potential PET-MAD-S 1.6 (with VASP's single points, to correct its pressure), 6 runs (97 atoms): 2,854 to 3,010 s each on 4 vCPUs (Intel Xeon).", "r²SCAN+rVV10 relaxation in VASP, 6 runs (97 atoms): 163 to 582 s each on 16 vCPUs (AMD EPYC, Intel Xeon).", "r²SCAN response to a field in VASP, 4 runs (97 atoms): 814 to 1,372 s each on 16 vCPUs (AMD EPYC, Intel Xeon).", "r²SCAN+rVV10 force constants in VASP, 4 runs (97 atoms): 406 to 808 s each on 16 vCPUs (AMD EPYC).", "r²SCAN+rVV10 elastic constants in VASP, 6 runs (97 atoms): 509 to 1,161 s each on 16 vCPUs (AMD EPYC, Intel Xeon).", "HSE06 levels in VASP, 4 runs (97 atoms): 140 to 175 s each on 16 vCPUs (AMD EPYC, Intel Xeon).", "r²SCAN optical spectrum in VASP, 4 runs (97 atoms): 318 to 655 s each on 16 vCPUs (AMD EPYC, Intel Xeon)."]}